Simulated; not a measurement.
{"formula": "Ru3Al2Sn", "space_group": "P4/mmm", "property": "relaxed structure and formation energy", "method": {"name": "r²SCAN", "program": "dft", "known_error": "On alloys and other crystals with few anions or none in our tests, it missed measured formation enthalpies by 0.05 eV per atom and volumes by 1.5% on average. Its competing phases and elements may have used any of our builds. Put on one zero, their energies agreed within 0.13 meV per atom in nine of ten, but about one magnetic run in fifty ended in another state."}, "notes": ["A learned potential took the relaxation's first steps, and DFT finished it. No distortion of lower symmetry was looked for, except any that an order of spins or orbitals brings, so the crystal may be unstable against one.", "The values with spin–orbit coupling rest on a further run, with no atom moved. All the others leave it out.", "The hull is built from a list of measured and predicted phases of these elements, in the same method. Most of those were relaxed by a learned potential and then loosely by DFT, which in a few left the potential's cell as it was.", "In our tests the cohesive energies of 22 transition metals missed by 0.4 eV per atom on average, and a compound carries its elements' errors in proportion.", "The states at the Fermi level are averaged over about 0.1 eV.", "A label such as Ru1 counts that element's sites, in the structure's order.", "The formation energy is relative to hcp Ru, fcc Al and grey Sn.", "Our list of phases has no other structure of this formula, so none was compared.", "r²SCAN puts grey tin, the reference for Sn, about 0.1 eV per atom too far below white tin, the metal (against the real difference in Mehl et al., arXiv:2010.07168). So a metal's formation energy can be about 0.1 eV too high for each Sn atom, as our fit to measured intermetallics also finds, with a wide scatter. That changes its energy above the hull only where elemental Sn is a competing phase."], "values": {"formation_energy_eV_per_atom": -0.488, "energy_above_hull_meV_per_atom": 29, "cohesive_energy_eV_per_atom": 5.38, "band_gap_eV": 0.0, "states_at_fermi_level_per_eV_per_atom": 0.7, "unenhanced_sommerfeld_coefficient_mJ_per_K2_per_mol_of_atoms": 1.65, "density_g_per_cm3": 9.22, "volume_Å3_per_atom": 14.29, "magnetic_order": "none", "formation_energy_with_spin_orbit_eV_per_atom": -0.485, "band_gap_with_spin_orbit_eV": 0.0, "states_at_fermi_level_with_spin_orbit_per_eV_per_atom": 0.7, "dimensions_of_bonding": 3, "is_polar": false, "nearest_neighbours_Å": {"Ru–Al": 2.6, "Ru–Sn": 2.71}, "neighbours": {"Ru1": "8 Al at 2.60 Å and 6 Ru (2 at 2.95 and 4 at 3.06 Å)", "Ru2": "4 Al at 2.64 Å, 4 Sn at 2.71 Å and 5 Ru (1 at 2.95 and 4 at 3.06 Å)", "Al": "8 Ru (4 at 2.60 and 4 at 2.64 Å), 5 Al (1 at 2.87 and 4 at 3.06 Å) and 1 Sn at 3.14 Å", "Sn": "8 Ru at 2.71 Å, 4 Sn at 3.06 Å and 2 Al at 3.14 Å"}, "lowest_mixture_of_other_formulas": [{"formula": "RuAl", "space_group": "Pm-3m", "share_of_atoms": 0.667, "formation_energy_eV_per_atom": -0.712, "structure_is_from": "the Materials Project"}, {"formula": "Ru2Sn3", "space_group": "P-4c2", "share_of_atoms": 0.278, "formation_energy_eV_per_atom": -0.151, "structure_is_from": "the Materials Project"}, {"formula": "Ru", "share_of_atoms": 0.056}], "energy_above_that_mixture_meV_per_atom": 29}, "structure": {"cell": {"a": 3.063, "c": 9.139}, "sites": [["Ru", "1a", 0, 0, 0], ["Ru", "2g", 0, 0, 0.3225], ["Al", "2h", 0.5, 0.5, 0.1569], ["Sn", "1d", 0.5, 0.5, 0.5]], "relaxed_in": "r²SCAN", "before_relaxation": {"source": "a calculated one from the Alexandria database", "space_group": "P4/mmm", "cell": {"a": 3.087, "c": 9.213}, "sites": [["Ru", "1a", 0, 0, 0], ["Ru", "2g", 0, 0, 0.3215], ["Al", "2h", 0.5, 0.5, 0.1569], ["Sn", "1d", 0.5, 0.5, 0.5]]}}, "notes_on_the_results": {"notes": ["No lower state came from starting with parallel or opposed spins."]}, "run_times": {"relaxation_and_ground_state": ["The learned potential PET-MAD, first guess at the structure, which DFT may not use (6 atoms): 12 s on 4 vCPUs (AMD EPYC).", "r²SCAN single point, 14 runs: from 5 s (6 atoms, 128 k-points, spin-polarised) to 13 s (12 atoms, 196 k-points, spin-polarised, light settings) on 4 vCPUs (AMD EPYC), summing to 1.7 min.", "r²SCAN relaxation (6 atoms, 432 k-points, 7 steps): 11 s on 4 vCPUs (AMD EPYC).", "r²SCAN single point with band energies (6 atoms, 486 k-points, bands at 234 k-points): 12 s on 4 vCPUs (AMD EPYC).", "r²SCAN single point with density of states (6 atoms, 200 k-points, 1,600-point k-mesh for the density of states): 10 s on 4 vCPUs (AMD EPYC).", "r²SCAN+SOC single point with density of states (6 atoms, 200 k-points, 1,600-point k-mesh for the density of states): 14 s on 16 vCPUs (AMD EPYC).", "Together these used 14 vCPU-minutes."]}}